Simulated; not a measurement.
{"formula": "Zn3Ga3Al2", "space_group": "P-1", "property": "electric field gradients and quadrupole couplings", "method": {"name": "r²SCAN", "program": "dft", "known_error": "In our tests on 74 crystals, 83 quadrupole couplings of various elements lay typically 10% from the measured ones, and within 25% four times in five, though small ones can be far off."}, "notes": ["The gradients are for atoms at rest. Vzz is the tensor's principal value of largest size. A coupling is the size of eQVzz/h, for the isotope's tabulated quadrupole moment Q (Stone, IAEA, INDC(NDS)-0833, 2021). A site's number counts its element's sites in the structure's order."], "values": {"sites": {"Zn1": {"Vzz_1e21_V_per_m2": -4.63, "asymmetry": 0.54, "isotope": "67Zn", "quadrupole_coupling_size_MHz": 13.6, "highest_NQR_line_MHz": 3.9}, "Zn2": {"Vzz_1e21_V_per_m2": -2.81, "asymmetry": 0.23, "isotope": "67Zn", "quadrupole_coupling_size_MHz": 8.28, "highest_NQR_line_MHz": 2.46}, "Ga1": {"Vzz_1e21_V_per_m2": -7.53, "asymmetry": 0.51, "isotope": "69Ga", "quadrupole_coupling_size_MHz": 31.1, "highest_NQR_line_MHz": 16.2}, "Ga2": {"Vzz_1e21_V_per_m2": -4.25, "asymmetry": 0.38, "isotope": "69Ga", "quadrupole_coupling_size_MHz": 17.6, "highest_NQR_line_MHz": 8.99}, "Al": {"Vzz_1e21_V_per_m2": -1.01, "asymmetry": 0.26, "Vzz_axis": "at 41° to its shortest bond (to Zn)", "isotope": "27Al", "quadrupole_coupling_size_MHz": 3.59, "highest_NQR_line_MHz": 1.06}}}, "structure": {"cell": {"a": 4.105, "b": 3.974, "c": 8.102, "alpha": 81.5, "beta": 85.4, "gamma": 93.59}, "sites": [["Zn", "1a", 0, 0, 0], ["Zn", "2i", 0.1838, 0.6642, 0.7401], ["Ga", "1e", 0.5, 0.5, 0], ["Ga", "2i", 0.3107, 0.8486, 0.2586], ["Al", "2i", 0.2474, 0.2544, 0.501]], "relaxed_in": "r²SCAN", "starting_structure": "a calculated one from the Alexandria database"}, "ground_state": {"method": "r²SCAN", "program": "dft", "energy_above_hull_meV_per_atom": 84, "magnetic_order": "none"}, "notes_on_the_results": {"notes": ["By Löwdin's projections, Al's p orbital along the axis of Vzz holds 0.77 electrons, and the two across it 0.74 each on average. These counts move charge from anions to cations, so they compare only between sites with like neighbours, and to about 0.03 electron. In our tests an imbalance of under 0.2 electron followed the gradient poorly.", "At Zn1, Zn2, Ga1 and Ga2, a coarser mesh of k-points may change the gradient by up to a quarter, or by 0.04 × 10²¹ V/m² where it is small."]}, "run_times": {"this_property": ["r²SCAN single point with electric field gradients, 2 runs (8 atoms): 31 s (1,536 k-points) and 62 s (3,328 k-points) on 16 vCPUs (AMD EPYC).", "r²SCAN single point (8 atoms, 700 k-points): 20 s on 16 vCPUs (AMD EPYC).", "Together these used 30 vCPU-minutes."]}}